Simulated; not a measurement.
{"formula": "Ag2HgGeS4", "space_group": "Pc", "property": "infrared spectrum", "method": {"name": "r²SCAN, from the harmonic vibrations at Γ and the Born charges", "program": "dft", "known_error": "In our tests of r²SCAN on 200 measured infrared and Raman lines of 41 crystals, half of the frequencies were within 1.6% and nine in ten within 7%, soft ones worst, but no intensity was compared with a measurement."}, "notes": ["By symmetry, the optical modes are 22A′ + 23A″, seen in both Raman and infrared spectra.", "Only a few kinds of bond are examined in naming a mode's motion, so it may also stretch others.", "The lines are at their harmonic, transverse frequencies. Stability away from Γ wasn't calculated. Intensities are areas, averaged over directions and for a mole of the formula as it's written. A relative one has the largest as 100. Brackets give the direction of the field that is absorbed. Only the main shares of the kinetic energy are given.", "The values leave out spin–orbit coupling.", "The remaining notes are on the crystal's structure and ground state.", "r²SCAN puts Cu's and Ag's filled d levels too high, so such a compound's gap is typically 0.6 to 1.1 eV too narrow, and can close."], "values": {"infrared_active_lines": 45, "strongest_line_cm-1": 371, "its_intensity_km_per_mol": 343, "total_intensity_km_per_mol": 2186, "highest_polar_longitudinal_frequency_cm-1": 392, "lines": [{"frequency_cm-1": 23, "symmetry": "A′ (⊥ b)", "relative_intensity": 0, "raman_active": true, "kinetic_energy": "Ag 48%, Hg 42%"}, {"frequency_cm-1": 24, "symmetry": "A″ (∥ b)", "relative_intensity": 0, "raman_active": true, "kinetic_energy": "Hg 45%, Ag 45%"}, {"frequency_cm-1": 30, "symmetry": "A″ (∥ b)", "relative_intensity": 0, "raman_active": true, "kinetic_energy": "Ag 59%, Hg 25%"}, {"frequency_cm-1": 31, "symmetry": "A′ (⊥ b)", "relative_intensity": 0, "raman_active": true, "kinetic_energy": "Ag 50%, Hg 38%"}, {"frequency_cm-1": 36, "symmetry": "A″ (∥ b)", "relative_intensity": 0, "raman_active": true, "kinetic_energy": "Ag 50%, Hg 42%"}, {"frequency_cm-1": 38, "symmetry": "A″ (∥ b)", "relative_intensity": 0, "raman_active": true, "kinetic_energy": "Hg 52%, Ag 40%"}, {"frequency_cm-1": 39, "symmetry": "A′ (⊥ b)", "relative_intensity": 0, "raman_active": true, "kinetic_energy": "Ag 51%, Hg 41%"}, {"frequency_cm-1": 42, "symmetry": "A′ (⊥ b)", "relative_intensity": 0, "raman_active": true, "kinetic_energy": "Ag 71%, Hg 18%"}, {"frequency_cm-1": 55, "symmetry": "A″ (∥ b)", "relative_intensity": 0, "raman_active": true, "kinetic_energy": "Ag 44%, Hg 38%"}, {"frequency_cm-1": 56, "symmetry": "A′ (⊥ b)", "relative_intensity": 4, "raman_active": true, "kinetic_energy": "Ag 55%, Hg 28%"}, {"frequency_cm-1": 58, "symmetry": "A″ (∥ b)", "relative_intensity": 0, "raman_active": true, "kinetic_energy": "Ag 87%"}, {"frequency_cm-1": 59, "symmetry": "A′ (⊥ b)", "relative_intensity": 3, "raman_active": true, "kinetic_energy": "Ag 59%, Hg 23%"}, {"frequency_cm-1": 61, "symmetry": "A″ (∥ b)", "relative_intensity": 0, "raman_active": true, "kinetic_energy": "Ag 70%"}, {"frequency_cm-1": 68, "symmetry": "A′ (⊥ b)", "relative_intensity": 0, "raman_active": true, "kinetic_energy": "Ag 69%"}, {"frequency_cm-1": 82, "symmetry": "A″ (∥ b)", "relative_intensity": 1, "raman_active": true, "kinetic_energy": "Ag 73%, Hg 25%"}, {"frequency_cm-1": 108, "symmetry": "A′ (⊥ b)", "relative_intensity": 23, "raman_active": true, "kinetic_energy": "Ag 41%, Ge 28%, S 25%"}, {"frequency_cm-1": 113, "symmetry": "A″ (∥ b)", "relative_intensity": 26, "raman_active": true, "kinetic_energy": "Ge 35%, S 31%, Ag 26%", "motion": "shifts GeS₄ groups"}, {"frequency_cm-1": 121, "symmetry": "A″ (∥ b)", "relative_intensity": 0, "raman_active": true, "kinetic_energy": "Ge 48%, S 30%, Ag 20%", "motion": "shifts GeS₄ groups"}, {"frequency_cm-1": 124, "symmetry": "A′ (⊥ b)", "relative_intensity": 18, "raman_active": true, "kinetic_energy": "Ge 36%, Ag 32%, S 26%"}, {"frequency_cm-1": 139, "symmetry": "A′ (⊥ b)", "relative_intensity": 4, "raman_active": true, "kinetic_energy": "Ge 46%, S 25%, Ag 20%", "motion": "shifts GeS₄ groups"}, {"frequency_cm-1": 148, "symmetry": "A″ (∥ b)", "relative_intensity": 0, "raman_active": true, "kinetic_energy": "Ge 50%, S 27%, Ag 17%", "motion": "shifts GeS₄ groups"}, {"frequency_cm-1": 191, "symmetry": "A′ (⊥ b)", "relative_intensity": 2, "raman_active": true, "kinetic_energy": "S 89%", "motion": "turns GeS₄ groups"}, {"frequency_cm-1": 198, "symmetry": "A″ (∥ b)", "relative_intensity": 1, "raman_active": true, "kinetic_energy": "S 88%", "motion": "turns GeS₄ groups"}, {"frequency_cm-1": 203, "symmetry": "A″ (∥ b)", "relative_intensity": 2, "raman_active": true, "kinetic_energy": "S 91%", "motion": "turns GeS₄ groups"}, {"frequency_cm-1": 209, "symmetry": "A′ (⊥ b)", "relative_intensity": 9, "raman_active": true, "kinetic_energy": "S 89%", "motion": "turns GeS₄ groups"}, {"frequency_cm-1": 215, "symmetry": "A″ (∥ b)", "relative_intensity": 6, "raman_active": true, "kinetic_energy": "S 85%", "motion": "turns GeS₄ groups"}, {"frequency_cm-1": 222, "symmetry": "A″ (∥ b)", "relative_intensity": 38, "raman_active": true, "kinetic_energy": "S 86%", "motion": "bends GeS₄ groups"}, {"frequency_cm-1": 225, "symmetry": "A′ (⊥ b)", "relative_intensity": 28, "raman_active": true, "kinetic_energy": "S 89%", "motion": "bends GeS₄ groups"}, {"frequency_cm-1": 228, "symmetry": "A′ (⊥ b)", "relative_intensity": 25, "raman_active": true, "kinetic_energy": "S 86%", "motion": "bends GeS₄ groups"}, {"frequency_cm-1": 232, "symmetry": "A″ (∥ b)", "relative_intensity": 0, "raman_active": true, "kinetic_energy": "S 92%", "motion": "bends GeS₄ groups"}, {"frequency_cm-1": 240, "symmetry": "A′ (⊥ b)", "relative_intensity": 30, "raman_active": true, "kinetic_energy": "S 92%", "motion": "turns GeS₄ groups"}, {"frequency_cm-1": 249, "symmetry": "A′ (⊥ b)", "relative_intensity": 28, "raman_active": true, "kinetic_energy": "S 90%", "motion": "bends GeS₄ groups"}, {"frequency_cm-1": 255, "symmetry": "A″ (∥ b)", "relative_intensity": 4, "raman_active": true, "kinetic_energy": "S 94%", "motion": "bends GeS₄ groups"}, {"frequency_cm-1": 257, "symmetry": "A′ (⊥ b)", "relative_intensity": 26, "raman_active": true, "kinetic_energy": "S 87%", "motion": "bends GeS₄ groups"}, {"frequency_cm-1": 266, "symmetry": "A″ (∥ b)", "relative_intensity": 9, "raman_active": true, "kinetic_energy": "S 93%", "motion": "bends GeS₄ groups"}, {"frequency_cm-1": 273, "symmetry": "A′ (⊥ b)", "relative_intensity": 12, "raman_active": true, "kinetic_energy": "S 92%", "motion": "bends GeS₄ groups"}, {"frequency_cm-1": 278, "symmetry": "A″ (∥ b)", "relative_intensity": 4, "raman_active": true, "kinetic_energy": "S 93%", "motion": "bends GeS₄ groups"}, {"frequency_cm-1": 349, "symmetry": "A″ (∥ b)", "relative_intensity": 0, "raman_active": true, "kinetic_energy": "S 99%", "motion": "stretches Ge–S symmetrically"}, {"frequency_cm-1": 352, "symmetry": "A′ (⊥ b)", "relative_intensity": 0, "raman_active": true, "kinetic_energy": "S 100%", "motion": "stretches Ge–S symmetrically"}, {"frequency_cm-1": 358, "symmetry": "A′ (⊥ b)", "relative_intensity": 39, "raman_active": true, "kinetic_energy": "S 70%, Ge 30%", "motion": "stretches Ge–S antisymmetrically"}, {"frequency_cm-1": 360, "symmetry": "A′ (⊥ b)", "relative_intensity": 78, "raman_active": true, "kinetic_energy": "S 70%, Ge 30%", "motion": "stretches Ge–S antisymmetrically"}, {"frequency_cm-1": 366, "symmetry": "A″ (∥ b)", "relative_intensity": 78, "raman_active": true, "kinetic_energy": "S 69%, Ge 31%", "motion": "stretches Ge–S antisymmetrically"}, {"frequency_cm-1": 368, "symmetry": "A″ (∥ b)", "relative_intensity": 23, "raman_active": true, "kinetic_energy": "S 69%, Ge 31%", "motion": "stretches Ge–S antisymmetrically"}, {"frequency_cm-1": 371, "symmetry": "A′ (⊥ b)", "relative_intensity": 100, "raman_active": true, "kinetic_energy": "S 73%, Ge 27%", "motion": "stretches Ge–S antisymmetrically"}, {"frequency_cm-1": 379, "symmetry": "A″ (∥ b)", "relative_intensity": 9, "raman_active": true, "kinetic_energy": "S 68%, Ge 32%", "motion": "stretches Ge–S antisymmetrically"}]}, "structure": {"cell": {"a": 6.661, "b": 6.928, "c": 10.405, "beta": 129.46}, "sites": [["Ag", "2a", 0, 0.1512, 0], ["Ag", "2a", 0.2283, 0.317, 0.7537], ["Hg", "2a", 0.7211, 0.3116, 0.2383], ["Ge", "2a", 0.491, 0.1822, 0.4975], ["S", "2a", 0.1596, 0.1835, 0.5001], ["S", "2a", 0.3676, 0.3322, 0.267], ["S", "2a", 0.6081, 0.1179, 0.9922], ["S", "2a", 0.8278, 0.3295, 0.7285]], "relaxed_in": "r²SCAN", "starting_structure": "a calculated one from the Materials Project"}, "ground_state": {"method": "r²SCAN", "program": "dft", "energy_above_hull_meV_per_atom": 0, "magnetic_order": "none"}, "notes_on_the_results": {"notes": ["The Born charges, as means over directions and each element's atoms, are 1.11 for Ag, 2.68 for Hg, 2.98 for Ge and −1.97 for S. A line's dipole needn't follow from the mean Born charges, since their principal values run from −3.20 to −1.14 for S."]}, "run_times": {"this_property": ["r²SCAN DFPT Γ-point phonons, permittivity and Born charges with their ground state (16 atoms, 72 k-points, 294-point k-mesh for the density and further k-points of its own for the field's response): 9.4 min on 16 vCPUs (Intel Xeon)."]}}